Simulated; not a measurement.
{"material": "amorphous SiO₂/largely crystalline HfO₂ with an oxide layer of 50% Sc and 50% Tc", "family": "dipole layers between amorphous silica and largely crystalline hafnia", "design": {"dopant": "Sc", "codopant": "Tc", "share": 50}, "added_cations_1e14_per_cm2": {"Sc": 3.63, "Tc": 3.63}, "method": "Learned potentials made this structure. NEP89 quenched the two films, and PET-MAD relaxed them, and then, with every mass set to 25 u, melted the middle of the stack at 5000 K, held it at 3200 K for 4.5 ps, cooled it to 1400 K in 9 ps and then to 100 K, and relaxed it. r²SCAN at 500 eV (PAW, Γ point, dipole correction) then relaxed it for up to 12 steps, towards 0.12 eV/Å. Atoms tagged 0 stayed where the potentials put them, and those tagged 2 moved as one body. The undoped stacks' and crystalline oxides' values were calculated beforehand in the DFT code, with the same PAW files. A threshold shift is the vacuum step of a blank, which is the same stack with a layer of HfO₂, less this stack's. In trials with Tc alone, no chain of bonds joined the silica to the hafnia in 8 of 11 cells. The shift of such a cell is that of two separate faces with the oxide between them, and not of a bonded gate stack.", "check_against_measurements": "This method missed its check: for six elements, differences between mean shifts were 0.32 V off, where 0.25 was allowed and predicting no change gives 0.44. That supports a large change's direction, and not its size. The other quantities are unchecked. Measured with Sc alone, in other stacks: −0.05 V for a whole film of its oxide, with fixed charge taken out (Adachi et al., ECS Transactions 11(4), 157, 2007). No measured shift was compared for Tc.", "limits": "There is no silicon channel, gate metal or fixed charge, and the layer was put at the interface by hand. The potentials have no explicit long-range electrostatics. PET-MAD's energies favour large dipoles more than r²SCAN's do, so it probably exaggerates differences between layers. The slab's free faces can set its gap. The melt's height is fixed by an assumed volume for each oxide, which the added thickness mostly repeats.", "note": "This is one small glass. Its step scatters from glass to glass by 0.6 to 1.2 V, depending on the layer, so only the mean of many is a prediction. A state's shares are as the DFT code divides it among the atoms, and another division would give other shares.", "zero_of_the_shifts": "The blank only adds HfO₂ to HfO₂, which should shift nothing, yet its vacuum step lies 0.26 ± 0.05 V from that of the stack with no layer, for an unknown cause. So the zero of these shifts is unsure by about that much, and those from the blank were mostly more negative than the measured ones. This layer's mean shift is negative from the blank and positive from the stack with no layer, so the calculation doesn't show which way it moves a threshold.", "threshold_shift_of_all_cells_V": {"mean": -0.241, "standard_error": 0.084, "cells": 105, "mean_from_the_stack_with_no_layer": 0.039}, "left_out_of_the_mean_because": "the gap was under 0.2 eV", "r2SCAN": {"vacuum_step_hafnia_less_silica_eV": 1.467, "slab_gap_eV": 0.022, "highest_filled_state_shares": {"Si": 0.0, "O": 0.93, "Hf": 0.04, "Sc": 0.0, "Tc": 0.02}, "lowest_empty_state_shares": {"Si": 0.02, "O": 0.49, "Hf": 0.01, "Sc": 0.0, "Tc": 0.48}, "threshold_shift_V": -1.863, "largest_force_left_eV_per_angstrom": 0.082, "dopants": {"Sc": {"effective_coordination_number": 4.76, "oxygen_bond_angstrom": 2.046, "share_of_its_oxygens_on_Si": 0.24, "share_of_its_oxygens_on_Hf": 0.71}, "Tc": {"effective_coordination_number": 3.89, "oxygen_bond_angstrom": 1.723, "share_of_its_oxygens_on_Si": 0.12, "share_of_its_oxygens_on_Hf": 0.25}}, "Si_O_Si_bridges": 44, "oxygens_on_one_Si": 8, "O_O_bonds": 0}, "structure_from_the_learned_potentials": {"cell_angstrom": [10.5, 10.5, 32.0], "elements": "Si O O Si Si Si Si O O Si Si O Si O O O O O O Si O O Si O O O O Si O Si O Si O O O O O O Si O O O Si O Si O Si Si O Si O Si Si O O Si O O O O O O O Si O Si O O O O O O O O O O Hf O O O O O O Hf Hf O Hf Hf Hf Hf O Hf O O Hf Hf Hf O O O O O O Hf Hf O O O O O O O Hf O O Hf O O O O O Hf O Hf O O O O O O O Hf O Hf O Hf Hf O O O Hf O Hf Hf O Sc O O Tc Sc O Tc Sc O O O O O Tc Tc O O O O O O O O O O Sc O", "tags": "1110011111001010100011011001101010001010101110000111001010011011011101011112112112111111121112112111212211211121221112212111221212211211211122111111111111111111111111111111", "positions_angstrom": [[0.553, 0.778, 13.118], [4.133, 4.25, 10.966], [3.363, 7.853, 11.628], [3.596, 3.694, 6.815], [5.059, 10.08, 8.635], [7.443, 4.67, 12.285], [2.659, 2.458, 18.91], [10.027, 10.235, 12.457], [10.194, 2.12, 13.464], [1.836, 7.331, 11.887], [6.963, 6.134, 8.402], [6.933, 4.547, 8.693], [9.969, 9.306, 11.13], [4.485, 0.013, 5.424], [6.001, 4.243, 12.86], [4.47, 0.942, 7.939], [1.753, 1.187, 12.116], [0.477, 1.61, 8.082], [4.698, 9.013, 7.487], [1.615, 8.083, 7.274], [3.542, 4.766, 13.587], [10.204, 5.772, 9.555], [4.222, 6.594, 6.768], [0.049, 3.952, 11.552], [7.818, 3.781, 10.971], [10.227, 4.294, 7.424], [6.672, 10.283, 8.801], [4.457, 9.007, 11.452], [4.113, 2.358, 12.771], [5.058, 1.201, 6.421], [8.582, 4.245, 13.35], [3.952, 9.093, 6.023], [9.991, 10.356, 9.894], [4.401, 7.62, 5.487], [2.312, 8.982, 6.064], [0.42, 6.954, 7.201], [2.186, 1.928, 17.43], [8.428, 6.353, 7.7], [4.269, 3.092, 9.799], [5.656, 6.439, 7.51], [0.755, 8.313, 11.128], [4.059, 3.789, 8.362], [3.337, 1.262, 11.842], [3.406, 1.806, 10.308], [7.187, 3.246, 9.582], [4.502, 2.638, 5.971], [7.608, 0.792, 7.902], [0.862, 3.185, 7.899], [8.03, 2.126, 8.774], [7.223, 7.602, 11.179], [2.334, 2.517, 14.792], [0.756, 4.853, 10.398], [9.959, 5.845, 7.94], [2.048, 3.235, 6.799], [8.568, 8.49, 11.166], [10.395, 0.1, 8.336], [6.849, 7.093, 9.693], [1.39, 3.783, 9.326], [3.802, 5.15, 6.166], [4.366, 9.545, 9.939], [4.05, 10.363, 12.261], [8.996, 0.065, 7.473], [0.498, 4.521, 14.1], [4.478, 3.915, 12.514], [0.916, 9.347, 8.075], [10.044, 3.663, 13.046], [5.785, 2.534, 9.921], [5.953, 8.451, 11.764], [6.688, 1.162, 6.586], [1.752, 5.866, 11.153], [2.917, 7.122, 7.682], [7.483, 6.264, 12.062], [3.807, 2.226, 22.486], [2.636, 9.73, 20.088], [1.128, 0.685, 22.414], [6.794, 0.224, 26.576], [2.744, 0.631, 15.81], [0.197, 8.563, 19.461], [8.724, 6.0, 24.935], [7.464, 6.583, 20.681], [5.958, 1.493, 21.635], [9.988, 3.96, 24.194], [8.026, 0.82, 20.613], [1.967, 8.276, 18.321], [1.91, 5.164, 20.655], [1.416, 10.022, 16.941], [3.202, 8.265, 21.461], [5.794, 5.868, 21.814], [0.146, 2.376, 23.089], [5.322, 5.8, 25.445], [9.223, 7.43, 22.847], [5.601, 2.281, 23.572], [2.092, 1.585, 20.15], [3.635, 9.392, 25.403], [0.743, 10.309, 20.654], [10.416, 5.872, 23.57], [7.661, 7.578, 24.229], [3.673, 5.058, 21.684], [7.344, 2.242, 18.634], [3.739, 7.45, 23.186], [6.706, 4.802, 26.419], [4.829, 7.21, 20.617], [0.426, 7.501, 24.699], [5.554, 9.843, 25.385], [5.129, 9.304, 16.558], [6.728, 8.308, 22.593], [7.468, 2.667, 24.486], [6.32, 5.987, 23.704], [9.187, 2.731, 21.824], [1.495, 7.404, 16.654], [2.046, 2.463, 24.32], [4.655, 0.907, 16.169], [2.798, 0.535, 24.148], [6.12, 7.871, 25.555], [2.223, 3.99, 19.092], [9.373, 7.67, 20.824], [6.2, 5.652, 18.677], [6.44, 0.256, 23.768], [4.68, 4.087, 24.422], [3.675, 10.102, 22.519], [3.568, 6.532, 25.947], [2.921, 3.987, 23.382], [3.806, 8.995, 17.921], [4.008, 0.838, 20.928], [8.603, 9.258, 24.847], [9.947, 0.792, 24.29], [0.101, 5.99, 21.33], [8.959, 2.387, 26.525], [6.428, 10.418, 17.674], [1.895, 5.626, 23.913], [4.515, 1.278, 24.972], [7.622, 2.782, 20.68], [8.655, 7.943, 17.116], [8.236, 0.916, 25.406], [1.233, 8.513, 21.999], [10.298, 9.283, 23.6], [8.36, 4.043, 25.62], [1.202, 0.126, 14.44], [1.354, 3.727, 22.031], [8.788, 4.22, 19.511], [2.518, 7.659, 24.703], [1.513, 9.59, 24.451], [6.927, 10.095, 21.745], [6.267, 7.782, 19.381], [9.791, 8.585, 14.748], [5.665, 1.903, 17.644], [10.334, 5.715, 17.905], [3.863, 6.16, 17.309], [9.255, 4.431, 17.855], [1.558, 8.438, 15.061], [10.159, 0.721, 19.107], [8.592, 9.057, 15.869], [8.103, 0.254, 18.769], [5.2, 3.788, 16.881], [7.983, 4.873, 16.835], [7.023, 9.088, 15.149], [9.023, 0.141, 16.567], [6.385, 3.978, 21.744], [2.18, 4.258, 14.721], [5.411, 5.544, 17.073], [4.268, 2.073, 19.104], [2.37, 6.987, 19.878], [6.041, 7.721, 17.393], [3.457, 9.307, 15.233], [7.891, 8.896, 19.744], [1.59, 7.266, 13.463], [9.424, 9.598, 21.706], [10.053, 3.049, 17.12], [2.194, 4.772, 16.283], [5.411, 9.767, 20.448], [0.242, 1.101, 17.373], [5.919, 6.023, 15.522]]}, "structure_after_r2SCAN": {"cell_angstrom": [10.5, 10.5, 32.0], "elements": "Si O O Si Si Si Si O O Si Si O Si O O O O O O Si O O Si O O O O Si O Si O Si O O O O O O Si O O O Si O Si O Si Si O Si O Si Si O O Si O O O O O O O Si O Si O O O O O O O O O O Hf O O O O O O Hf Hf O Hf Hf Hf Hf O Hf O O Hf Hf Hf O O O O O O Hf Hf O O O O O O O Hf O O Hf O O O O O Hf O Hf O O O O O O O Hf O Hf O Hf Hf O O O Hf O Hf Hf O Sc O O Tc Sc O Tc Sc O O O O O Tc Tc O O O O O O O O O O Sc O", "tags": "1110011111001010100011011001101010001010101110000111001010011011011101011112112112111111121112112111212211211121221112212111221212211211211122111111111111111111111111111111", "positions_angstrom": [[0.542, 0.774, 13.16], [4.132, 4.262, 10.983], [3.337, 7.868, 11.652], [3.596, 3.694, 6.815], [5.059, 10.08, 8.635], [7.43, 4.669, 12.297], [2.495, 2.476, 19.061], [10.025, 10.238, 12.469], [10.189, 2.136, 13.451], [1.812, 7.35, 11.938], [6.963, 6.134, 8.402], [6.933, 4.547, 8.693], [9.96, 9.31, 11.146], [4.485, 0.013, 5.424], [5.99, 4.24, 12.885], [4.47, 0.942, 7.939], [1.751, 1.166, 12.153], [0.477, 1.61, 8.082], [4.698, 9.013, 7.487], [1.615, 8.083, 7.274], [3.532, 4.776, 13.623], [10.211, 5.778, 9.55], [4.222, 6.594, 6.768], [0.031, 3.952, 11.528], [7.796, 3.78, 10.979], [10.227, 4.294, 7.424], [6.672, 10.283, 8.801], [4.444, 9.004, 11.453], [4.08, 2.374, 12.786], [5.058, 1.201, 6.421], [8.586, 4.25, 13.348], [3.952, 9.093, 6.023], [9.99, 10.347, 9.892], [4.401, 7.62, 5.487], [2.312, 8.982, 6.064], [0.42, 6.954, 7.201], [2.018, 1.925, 17.578], [8.428, 6.353, 7.7], [4.26, 3.103, 9.814], [5.656, 6.439, 7.51], [0.74, 8.315, 11.141], [4.059, 3.789, 8.362], [3.327, 1.262, 11.859], [3.391, 1.822, 10.324], [7.181, 3.245, 9.586], [4.502, 2.638, 5.971], [7.608, 0.792, 7.902], [0.862, 3.185, 7.899], [8.03, 2.126, 8.774], [7.216, 7.602, 11.179], [2.343, 2.556, 14.888], [0.76, 4.866, 10.401], [9.959, 5.845, 7.94], [2.048, 3.235, 6.799], [8.557, 8.495, 11.173], [10.395, 0.1, 8.336], [6.854, 7.093, 9.688], [1.39, 3.783, 9.326], [3.802, 5.15, 6.166], [4.36, 9.532, 9.931], [4.069, 10.375, 12.246], [8.996, 0.065, 7.473], [0.55, 4.542, 14.031], [4.463, 3.923, 12.54], [0.916, 9.347, 8.075], [10.046, 3.671, 13.03], [5.775, 2.537, 9.916], [5.94, 8.443, 11.75], [6.688, 1.162, 6.586], [1.733, 5.878, 11.189], [2.917, 7.122, 7.682], [7.465, 6.259, 12.057], [3.612, 2.226, 22.663], [2.457, 9.727, 20.249], [0.978, 0.706, 22.579], [6.608, 0.227, 26.75], [2.603, 0.607, 15.99], [0.054, 8.547, 19.655], [8.538, 6.004, 25.11], [7.29, 6.567, 20.867], [5.773, 1.518, 21.812], [9.802, 3.963, 24.368], [7.835, 0.802, 20.804], [1.803, 8.274, 18.509], [1.736, 5.164, 20.822], [1.211, 9.996, 17.039], [3.073, 8.279, 21.631], [5.564, 5.845, 22.019], [-0.03, 2.381, 23.285], [5.136, 5.804, 25.619], [9.043, 7.436, 23.022], [5.411, 2.305, 23.763], [1.909, 1.59, 20.277], [3.448, 9.395, 25.578], [0.571, 10.314, 20.84], [10.225, 5.877, 23.758], [7.474, 7.582, 24.404], [3.494, 5.056, 21.855], [7.161, 2.26, 18.845], [3.566, 7.436, 23.351], [6.52, 4.805, 26.593], [4.658, 7.205, 20.79], [0.24, 7.504, 24.874], [5.368, 9.846, 25.559], [4.992, 9.322, 16.743], [6.558, 8.308, 22.753], [7.282, 2.67, 24.66], [6.145, 5.993, 23.88], [9.002, 2.702, 22.011], [1.365, 7.39, 16.797], [1.86, 2.467, 24.494], [4.486, 0.95, 16.317], [2.612, 0.538, 24.322], [5.934, 7.874, 25.73], [2.057, 4.009, 19.236], [9.173, 7.659, 21.004], [6.024, 5.661, 18.828], [6.253, 0.259, 23.942], [4.494, 4.09, 24.596], [3.509, 10.103, 22.68], [3.381, 6.535, 26.122], [2.728, 3.994, 23.564], [3.601, 9.076, 18.04], [3.83, 0.864, 21.103], [8.416, 9.261, 25.021], [9.76, 0.795, 24.465], [-0.055, 6.023, 21.499], [8.773, 2.391, 26.699], [6.258, 10.482, 17.811], [1.709, 5.63, 24.087], [4.328, 1.281, 25.146], [7.43, 2.773, 20.882], [8.547, 7.889, 17.222], [8.05, 0.919, 25.58], [1.083, 8.533, 22.2], [10.105, 9.281, 23.79], [8.174, 4.046, 25.795], [1.149, 0.17, 14.51], [1.169, 3.739, 22.195], [8.669, 4.184, 19.731], [2.331, 7.662, 24.877], [1.327, 9.594, 24.626], [6.725, 10.104, 21.955], [6.126, 7.75, 19.593], [9.691, 8.624, 14.867], [5.514, 1.956, 17.796], [10.269, 5.682, 18.18], [3.768, 6.216, 17.317], [9.158, 4.422, 18.088], [1.45, 8.428, 15.216], [9.965, 0.681, 19.28], [8.491, 9.037, 16.016], [7.908, 0.252, 18.959], [5.122, 3.85, 16.955], [7.888, 4.906, 17.092], [6.917, 9.093, 15.319], [8.855, 0.114, 16.756], [6.212, 3.988, 21.935], [2.175, 4.271, 14.762], [5.332, 5.606, 17.18], [4.102, 2.106, 19.253], [2.231, 6.987, 20.04], [5.901, 7.759, 17.591], [3.33, 9.308, 15.372], [7.75, 8.88, 19.869], [1.554, 7.307, 13.508], [9.269, 9.594, 21.871], [9.902, 3.029, 17.312], [2.121, 4.813, 16.311], [5.24, 9.766, 20.631], [0.08, 1.083, 17.573], [5.944, 6.088, 15.665]]}, "run_times": ["melt and quench of 2 cells with the learned potential PET-MAD, 64 runs (172 atoms): 2,296 to 7,483 s each on 4 vCPUs (AMD EPYC, Intel Xeon).", "r²SCAN relaxation, 128 runs (172 atoms): 174 to 1,281 s each on 16 vCPUs (AMD EPYC, Intel Xeon).", "HSE06 single point, 4 runs (172 atoms): 741 to 2,002 s each on 16 vCPUs (AMD EPYC, Intel Xeon)."]}